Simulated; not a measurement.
{"defect": "a dangling bond on Ga, backed by three As", "passivant": "F", "place": "0.9 Å into the GaAs from interface 1, the upper (110) face of GaAs under HfO₂", "stack": "HfO₂ on GaAs(110)", "series": ["one dangling bond's passivants (at H103, a dangling bond on Ga, backed by three As) in a stack of HfO₂ on GaAs(110), by the passivant", "F on the dangling bonds in a stack of HfO₂ on GaAs(110)"], "model": "The clean cell has 217 atoms and is 11.3 × 12.0 Å in the plane. It repeats 16 Å of GaAs and 11 Å of amorphous HfO₂, with no vacuum. The cell is a periodic stack of 16 Å of GaAs(110), at its own r²SCAN lattice in the plane, and 11 Å of amorphous HfO₂, of about 9.7 g/cm³. The channel's two faces have 10 As–Hf, 10 Ga–O, 2 Ga–H and 2 As–H bonds. The film has just enough oxygen to close every shell. The learned potentials NEP89 and PET-MAD melted the film and cooled it over about 160 ps, with restraints that kept the faces' chosen bonds, the layers and a small dipole, and kept it from crystallising. It was chosen from several such quenches for a clean gap and a weak field in the channel, in r²SCAN. r²SCAN made and undid 12 defects in it, to let it settle, and relaxed its atoms and its period. A real interface has many local structures, and this is only one model. Its faces' As was allowed to bond to the film's metal but not to O, which sets a large dipole. One As atom there is threefold. In HSE06 the film's bands, and probably its defects' levels with them, lie 1.1 eV lower against the channel than on a cation-terminated (001) face, and the barrier for electrons is 1.0 eV in place of 2.1.", "method": "Plane-wave PAW DFT in our DFT code, with waves that fade out about a cutoff of 510 eV and end at 561, the one k-point (¼, ¼, ¼) and 0.01 eV of Gaussian smearing. The meta-GGA r²SCAN and the screened hybrid HSE06 each relaxed all the atoms, at a fixed lattice. The learned potential PET-MAD, which knows no charge, relaxed 9 starts of the bare defect and 40 with the passivant, and proposed their forms. Rough neutral single points, and then the relaxed states' orbitals, suggested which charges could be stable with the Fermi level between about -1.6 and 2.1 eV on HSE06's scale below. No charge past ±4 was tried, nor past ±2 in a cell that differs from the clean one only by an O atom or an added H. r²SCAN relaxed the likeliest forms, and any that were built by rule, with the charge +1, 0 or −1 when bare and +2, +1 or 0 with the passivant. In each charge that the passivated one held, it also relaxed any new form among the lowest two that another learned potential found from those forms and 32 or more distortions. For the passivated defect that search had two rounds, whose starts and forms are counted together, repeats included. The second had more and other distortions, and handed up to twice as many forms to r²SCAN. HSE06 relaxed the lowest of them, and further starts. Each charge's lowest state was then solved again with a free spin and a search for lower electronic states. A charge counts only if it stays at the defect, and its periodic images are removed by this study's own solution of Komsa and Pasquarello's model for layered dielectrics. The single points are only of the charges that HSE06 holds. So small a cell can't show a shallow level. A layer's band edges are calculated apart, in the same functional on a k-mesh, and lined up by the potential at its inner atoms. They are the bulk material's, and lack a thin layer's confinement, though a monolayer's are those of the lone sheet. A crystal's have r²SCAN's shift from spin–orbit coupling, which nothing else has, and a glass's lie in the tails of its bands. No energy has vibrations or temperature.", "known_errors": "Against 10 measured activation energies of H₂'s reaction with dangling bonds and of the H's loss, with zero-point terms, HSE06 was 0.35 eV off on average (16% of their size). That missed our marks, but beat predicting no change between like cases. The others' mean misses were: HISS 0.36 eV (17%), r²SCAN 0.39 eV (18%). At the Si and Ge of a channel, its barriers counted from H₂ in the gas were on average 0.33 eV too low (21%), and its energies to free an H atom 0.48 eV too high (18%). Some of the measured barriers count from H₂ dissolved in the oxide, which could move that first error by 0.1 eV (6%) either way. Those are all in Si, SiGe, SiC or SiO₂, and no other material's, passivant's or step's energy was checked. r²SCAN's anharmonic X–H stretches were on average 2.6% from 12 measured ones, some of them on free surfaces. That failed our check, as it did no better between like cases than predicting no change. Against 10 measured levels of dangling bonds at Si and SiC under SiO₂, HSE06 was 0.58 eV off on average (28% of the gap). That failed our check, as it did no better between like cases than predicting no change. On Si its +1/0 levels were on average 0.31 eV too low (28%), and its 0/−1 levels 0.13 eV too high (12%). On SiC those of a C adatom over a second-layer C, which may not be the measured centre, were 2.01 eV too high (62%). Against 46 measured levels of main-group defects in bulk crystals, placed in the middle of such stacks' channels, HSE06 gave a value for 43, and was 0.13 eV off on average (7% of the gap). That missed our marks, but beat predicting no change between like cases. Against 24 measured levels of transition metals placed likewise, HSE06 was 0.18 eV off on average (13% of the gap). That passed our check. Against 9 measured levels in insulators, which are less surely assigned, HSE06 gave a value for 7, and was 0.54 eV off on average (8% of the insulator's calculated gap), mostly too low. That missed our marks, but beat predicting no change between like cases. Against 36 measured valence offsets at insulators, HSE06 was 0.73 eV off on average (36% of their size), mostly too low. That missed our marks, but beat predicting no change between like cases. HSE06's isotropic hyperfine couplings were a median of 22% from 9 measured ones. That missed our marks, but beat predicting no change between like cases. This stack's HSE06 barrier for holes from GaAs into amorphous HfO₂, as a mean over its interfaces, is 0.92 eV (38%) over the median of 3 laboratories' measurements, which span 0.8 eV. This stack's HSE06 barrier for electrons from the valence edge of GaAs into amorphous HfO₂, as a mean over its interfaces, is 1.04 eV (32%) under one laboratory's measurement. A 4×4 k-mesh moved r²SCAN's formation energies of seven defects by up to 0.03 eV (about 1%) in a stack on Si that is 12 Å wide, and a Si vacancy's by 0.18 eV (about 5%) in one of 11 Å. The search for forms had one round unless the method says two, and it can miss a lower one, above all in a glass. After one round, a harder search put some charge over 0.1 eV lower in r²SCAN in 18 of 70 random defects, by 0.55 eV on average (19% of those formation energies) and up to 1.3. After two, a third round did so in 8 of 50 others, by 0.47 eV on average (23% of those formation energies) and up to 1.0. A state with fewer than two unpaired electrons had our DFT code's light search for lower electronic states, and its standard one lowered none of 180 such states. In 139 defects, VASP's r²SCAN levels on the same structures differed by 0.02 eV on average (0.8% of the first layer's HSE06 gap). In 73 cases drawn at random, a wider search from another seed found a passivated form over 0.1 eV lower in r²SCAN for 21, by up to 3.44 eV (74% of its binding energy). In 69 cases, VASP's r²SCAN binding energy on the same structures differed by 0.03 eV on average (0.5%).", "notes": ["The stack was built round an H atom at this site, so a larger passivant may have less room than one that was there as the insulator grew.", "In each charge the search preferred forms in which the passivant stays as a cap on that atom. One with other bonds can be lower.", "In HSE06 the passivant isn't only a cap, as it also bonds to other atoms: in charge 0, Hf172. Such a charge's energies aren't those of one bond.", "The lone interstitial: In HSE06's charge +1 it brings the new bonds Ga46–F218 and As57–F218. In HSE06's charge −1 it brings the new bond Ga67–F218.", "With the passivant: Other charges were tried only in r²SCAN, which gave none that HSE06 took up. This cell can't show a shallow level."], "conventions": "Edges, levels and orbitals count from each functional's own valence edge of GaAs, where that layer comes nearest to the bare defect, though a lone interstitial inside that layer counts from the edge at its own place. A built-in field makes that edge vary with depth, which moves any energy that changes the charge. A binding energy is what it takes to remove the passivant, and a reaction energy is negative where passivation gives energy off. An energy at an edge or at mid-gap has the Fermi level there in GaAs, and each defect in its lowest held charge. Atoms keep their numbers in the clean stack, added ones follow those, and z runs across the layers. Each near atom is at its periodic image nearest the defect, so a bond may cross the cell's edge. An IAO charge is an atom's charge in our DFT code's intrinsic atomic orbitals.", "band_edges_eV": {"HSE06": {"GaAs": {"valence": 0.0, "conduction": 1.25}, "amorphous HfO₂": {"valence": -3.48, "conduction": 2.07}}, "HISS": {"GaAs": {"valence": 0.0, "conduction": 1.62}, "amorphous HfO₂": {"valence": -3.94, "conduction": 2.42}}, "TASK": {"GaAs": {"valence": 0.0, "conduction": 1.56}, "amorphous HfO₂": {"valence": -3.13, "conduction": 2.19}}, "r²SCAN": {"GaAs": {"valence": 0.0, "conduction": 0.85}, "amorphous HfO₂": {"valence": -2.94, "conduction": 1.51}}, "G₀W₀ from HSE06, in the bulk crystal, on HSE06's scale, with no like correction to the defect's levels": {"known_error": "G₀W₀'s edges aren't shown to be better than the hybrids'. It has no vertex terms or vibrations, its gap of Si is 1.41 eV, or 26% over the 1.12 measured at room temperature, and a start from r²SCAN made seven crystals' gaps 6 to 15% narrower.", "GaAs": {"valence": -0.58, "conduction": 0.91}}}, "binding_energy_eV": {"against a free F atom": {"with both in charge 0": {"HSE06": 5.87, "HISS": 6.01, "r²SCAN": 6.07}, "at the valence edge": {"HSE06": 4.84, "HISS": 4.79, "r²SCAN": 5.35}, "at mid-gap": {"HSE06": 5.47, "HISS": 5.6, "r²SCAN": 5.77}, "at the conduction edge": {"HSE06": 5.7, "HISS": 5.75, "r²SCAN": 6.06}}, "against interstitial F, as found at one place 6.7 Å into the GaAs": {"at the valence edge, where HSE06 gives that the charge +1": {"HSE06": 2.38, "r²SCAN": 2.68}, "at mid-gap, where HSE06 gives that the charge −1": {"HSE06": 2.74, "r²SCAN": 2.68}, "at the conduction edge, where HSE06 gives that the charge −1": {"HSE06": 2.35, "r²SCAN": 2.54}}}, "reaction_energy_at_mid-gap_eV": {"exchanging atoms with F₂ molecules": {"HSE06": -4.69, "HISS": -4.95, "r²SCAN": -4.92}, "from HF, giving off 1/2 H₂": {"HSE06": -1.79, "HISS": -1.91, "r²SCAN": -2.1}}, "effect on the gap of GaAs": {"bare, it has a deep level in the gap; with the passivant, it is neutral across the gap": ["HSE06", "HISS", "r²SCAN"]}, "lowest_held_charges_as_the_Fermi_level_rises_through_that_gap": {"bare": {"HSE06": ["+1", "0", "−1"], "HISS": ["+1", "0", "−1"], "TASK": ["+1", "0", "−1"], "r²SCAN": ["+1", "0", "−1"]}, "passivated": {"HSE06": ["0"], "HISS": ["0"], "r²SCAN": ["0"]}}, "charge_transition_levels_eV": {"bare": {"+1/0": {"HSE06": 1.03, "HISS": 1.22, "TASK": 0.87, "r²SCAN": 0.72}, "0/−1": {"HSE06": 1.08, "HISS": 1.36, "TASK": 1.14, "r²SCAN": 0.84}}, "passivated": "No deep level was found."}, "agreement_of_the_functionals": {"spread_of_the_binding_energy_at_mid-gap": "0.30 eV, or 5% of HSE06's binding energy", "all_give_the_reaction_with_the_elements_one_sign": true, "all_give_one_effect_on_the_gap": true}, "bare_at_mid-gap_in_HSE06": [{"charge": "+1", "net_spin_moment_mu_B": 0, "atoms": [{"atom": "Ga96", "bonds_angstrom": {"As80": 2.412, "As86": 2.413, "As89": 2.426}, "bond_angles_degrees": [115.1, 117.5, 122.9], "iao_charge": 0.25, "iao_charge_in_the_clean_stack": 0.05}], "largest_move_of_a_host_atom_angstrom": {"within 5 Å": 0.52, "beyond": 0.06}, "localised_orbitals": [{"eV": 1.53, "spin": "both", "filling": 0.0, "share_on_the_near_atoms": 0.62, "largest_shares": {"Ga96": 0.33}}], "included_correction_for_periodic_images_eV": 0.06}], "passivated_in_HSE06": [{"charge": "0", "net_spin_moment_mu_B": 0, "atoms": [{"atom": "F218", "bonds_angstrom": {"Ga96": 1.964, "Hf172": 2.085}, "bond_angles_degrees": [149.6], "iao_charge": -0.48}, {"atom": "Ga96", "bonds_angstrom": {"F218": 1.964, "As89": 2.43, "As86": 2.45, "As80": 2.451}, "bond_angles_degrees": [91.9, 104.2, 108.0, 113.0, 117.0, 118.3], "iao_charge": 0.35, "iao_charge_in_the_clean_stack": 0.05}, {"atom": "O112", "bonds_angstrom": {"Hf208": 2.023, "Hf202": 2.127, "Hf172": 2.219}, "bond_angles_degrees": [95.6, 100.8, 129.9], "iao_charge": -0.77, "iao_charge_in_the_clean_stack": -0.77}, {"atom": "Hf179", "bonds_angstrom": {"O173": 1.92, "O100": 2.047, "O136": 2.052, "O151": 2.146, "As92": 2.722}, "iao_charge": 1.46, "iao_charge_in_the_clean_stack": 1.5}, {"atom": "O121", "bonds_angstrom": {"Hf216": 1.951, "Hf128": 1.973}, "bond_angles_degrees": [124.1], "iao_charge": -0.73, "iao_charge_in_the_clean_stack": -0.74}, {"atom": "Hf172", "bonds_angstrom": {"O102": 1.994, "O122": 2.04, "F218": 2.085, "O137": 2.092, "O112": 2.219, "O166": 2.255}, "iao_charge": 1.6, "iao_charge_in_the_clean_stack": 1.53}, {"atom": "Hf128", "bonds_angstrom": {"O121": 1.973, "O134": 2.064, "O122": 2.066, "O129": 2.112, "O210": 2.184, "O171": 2.208}, "iao_charge": 1.57, "iao_charge_in_the_clean_stack": 1.56}, {"atom": "O156", "bonds_angstrom": {"Hf208": 2.075, "Hf213": 2.128, "Hf169": 2.19}, "bond_angles_degrees": [99.1, 130.3, 130.5], "iao_charge": -0.8, "iao_charge_in_the_clean_stack": -0.84}], "new_bonds_angstrom": {"Ga96–F218": 1.96, "O112–Hf172": 2.22, "O166–Hf172": 2.25, "Hf172–F218": 2.09}, "broken_bonds_angstrom": {"O112–Hf179": 3.06, "O121–Hf172": 2.89, "Hf128–O156": 3.04, "O135–Hf172": 3.42, "O171–Hf172": 3.94, "O173–Hf182": 3.4}, "largest_move_of_a_host_atom_angstrom": {"within 5 Å": 1.49, "beyond": 0.83}, "included_correction_for_periodic_images_eV": -0.02, "near_atoms_angstrom": {"Ga96": [-0.53, -0.26, -0.78], "F218": [0.53, 0.26, 0.78], "As89": [-1.86, 1.78, -0.65], "As80": [1.07, -0.23, -2.64], "As86": [-1.62, -2.39, -0.29], "Hf172": [1.23, 1.73, 2.08], "O102": [0.53, 3.07, 0.77], "O151": [0.55, -2.22, 2.31], "O137": [-0.77, 1.82, 2.68], "O112": [2.5, -0.08, 2.24], "Ga94": [-0.18, 3.54, -0.96], "Hf202": [1.36, -1.0, 3.77], "Hf179": [2.37, -3.06, 1.54], "As95": [3.79, 1.76, -0.38], "O150": [-0.81, -0.82, 4.13], "As92": [3.66, -2.18, -0.69], "O166": [1.2, 0.93, 4.19], "Ga78": [-3.25, 1.76, -2.59], "Ga75": [-3.02, -2.36, -2.39], "Ga69": [-0.35, -0.23, -4.62], "O122": [3.06, 2.41, 2.68], "O100": [1.13, -4.61, 1.04], "Hf208": [4.34, 0.76, 2.31], "O136": [2.82, -2.45, 3.45], "O121": [1.14, 3.44, 4.42], "Hf216": [0.19, 2.13, 5.51], "O173": [3.74, -4.37, 1.83], "Hf128": [3.1, 3.62, 4.35], "O171": [2.69, 5.29, 2.97], "Hf169": [-4.68, 3.78, 3.03], "O156": [5.51, 1.98, 3.51], "O210": [3.93, 2.26, 5.85], "Hf213": [5.41, 0.86, 5.32], "O134": [4.91, 4.58, 4.11], "O129": [2.89, 4.98, 5.95]}}], "higher_forms_with_the_passivant": {"charge 0": {"r²SCAN": [{"eV_higher": 0.4, "net_spin_moment_mu_B": 0, "new_bonds_angstrom": {"Ga96–F218": 2.01, "O112–Hf172": 2.1, "O166–Hf172": 2.32, "Hf179–F218": 2.17}, "broken_bonds_angstrom": {"O112–Hf179": 3.3, "Hf128–O156": 3.15, "O135–Hf172": 3.07, "O171–Hf172": 3.58, "O173–Hf182": 3.28}}, {"eV_higher": 0.57, "net_spin_moment_mu_B": 0, "new_bonds_angstrom": {"Ga96–F218": 1.83}}]}}, "charges_tried_and_not_held_with_the_passivant": {"r²SCAN": {"+2": "a hole lay in the stack's own filled states, wholly or in part", "+1": "a hole lay in the stack's own filled states, wholly or in part"}}, "run_times": ["r²SCAN relaxation in our DFT code, 6 runs (216 to 217 atoms): 133 to 204 s each on 16 vCPUs (AMD EPYC).", "search of the defect's forms with the learned potential PET-MAD, 5 runs (216 to 218 atoms): 117 to 218 s each on 16 vCPUs (AMD EPYC, Intel Xeon).", "r²SCAN single point with a search for lower states in our DFT code, 4 runs (216 to 217 atoms): 166 to 282 s each on 32 vCPUs (AMD EPYC, Intel Xeon).", "r²SCAN rough single points on the proposed forms in our DFT code, 7 runs (216 to 218 atoms): 109 to 395 s each on 16 vCPUs (AMD EPYC, Intel Xeon, Intel Xeon 6975P-C).", "r²SCAN relaxation in our DFT code, 3 runs (216 atoms): 152 to 227 s each on 32 vCPUs (AMD EPYC).", "HSE06 relaxation in our DFT code (217 atoms): 416 s on 32 vCPUs (AMD EPYC).", "HSE06 single point with a search for lower states in our DFT code, 5 runs (217 to 218 atoms): 73 to 83 s each on one H100.", "HSE06 relaxation in our DFT code, 6 runs (216 to 218 atoms): 23 to 50 s each on one H100.", "HSE06 relaxation in our DFT code (216 atoms): 27 s on one H200.", "HSE06 single point with a search for lower states in our DFT code, 3 runs (216 atoms): 69 to 70 s each on one H200.", "HISS single point with a search for lower states in our DFT code, 4 runs (216 to 217 atoms): 86 to 102 s each on one H200.", "TASK single point with a search for lower states in our DFT code, 3 runs (216 atoms): 186 to 429 s each on 32 vCPUs (AMD EPYC).", "TASK single point with a search for lower states in our DFT code (217 atoms): 24 s on one H200.", "r²SCAN relaxation in our DFT code, 36 runs (217 to 218 atoms): 14 to 54 s each on one H100.", "relaxations with a learned potential, and not DFT, 7 runs (217 to 218 atoms): 5 to 12 s each on one shared H100.", "r²SCAN single point with a search for lower states in our DFT code, 4 runs (217 to 218 atoms): 19 to 29 s each on one H100.", "HISS single point with a search for lower states in our DFT code (217 atoms): 114 s on one H100."]}